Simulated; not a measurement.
{"formula": "La4PS3", "space_group": "Pm-3m", "property": "orbital make-up of the electronic states", "method": {"name": "r²SCAN+rVV10, with Löwdin's projections of the states", "program": "our DFT code", "known_error": "In our tests on 61 crystals, our DFT code and VASP agreed within 0.05 eV on a centre and 1 point on a share nine times in ten, but another choice of orbitals often changes a share by 10 to 60% of itself, and typically moves a centre by 0.1 eV, or by 0.3 for an early metal's d and 0.7 for a metal's p."}, "notes": ["Our DFT code projects the states on free atoms' orbitals, made orthogonal by Löwdin's method, and our own script averages over energy, so counts and shares are approximate.", "A shell's centre is the mean energy of the middle 80% of its filled states, over all its element's atoms, and its marks are the means around their 10% and 90% points. Its count includes its share of the bonds, so a formally empty shell has one too.", "Energies are from the Fermi level, and states are counted down to −12 eV, or −17 for La 5d, P 3p and S 3p. A shell may have gaps between its marks, so its centre is a mean and needn't be a level. Weight in a distant band can pull a mark far out, and the centre too.", "Densities of states are of both spins, and are converged to about 5%, except beside narrow peaks and in dips. Those at the Fermi level are averaged over about 0.1 eV, so beside a steep edge they take in its tail.", "The rest of the states lies in shells that aren't named, such as most elements' outer s, or in no orbital, as between the atoms. Most metals' empty p shells aren't projected on, so their neighbours' counts and shares take in part of that weight.", "The d shell of La is wide enough to take in part of the neighbours' states, so its weight in the filled states and at the Fermi level can be too high.", "The f shell of La is empty in the free atom, so its count is mixed in from other states, and its weight in the filled states and at the Fermi level depends much on the projection."], "structure": {"cell": {"a": 5.911}, "sites": [["La", "1a", 0, 0, 0], ["La", "3c", 0, 0.5, 0.5], ["P", "1b", 0.5, 0.5, 0.5], ["S", "3d", 0.5, 0, 0]], "relaxed_in": "r²SCAN+rVV10", "starting_structure": "a calculated one from the Alexandria database"}, "values": {"filled_shells": {"La 5d": {"electrons_per_atom": 2.0, "centre_eV": null, "lower_mark_eV": null, "upper_mark_eV": -0.4}, "La 4f": {"electrons_per_atom": 0.2, "centre_eV": -2.46, "lower_mark_eV": -4.8, "upper_mark_eV": -0.2}, "P 3p": {"electrons_per_atom": 3.7, "centre_eV": -2.78, "lower_mark_eV": -3.5, "upper_mark_eV": -2.0}, "S 3p": {"electrons_per_atom": 4.5, "centre_eV": -4.56, "lower_mark_eV": -5.3, "upper_mark_eV": -3.9}}, "states_at_the_fermi_level_per_eV_per_atom": 0.45, "mean_states_per_eV_per_atom_in_ranges_from_the_fermi_level": {"−1.5 to 0 eV": 0.25, "−0.3 to 0 eV": 0.39, "0 to 0.3 eV": 0.56, "0 to 1.5 eV": 0.8}, "shares_at_the_fermi_level_percent": {"La 5d": 71, "La 4f": 16, "S 3p": 4, "P 3p": 3, "the rest": 5}, "states_at_the_fermi_level_per_eV_per_atom_of_its_element": {"La 5d": 0.65, "La 4f": 0.15, "P 3p": 0.1, "S 3p": 0.054}}, "ground_state": {"method": "r²SCAN+rVV10", "program": "our DFT code", "energy_above_hull_meV_per_atom": 0, "magnetic_order": "none"}, "notes_on_the_results": {"notes": ["Part of La 5d lies far down, among the s bands, which pull its lower mark down to −9.3 eV, and can pull its centre too, which comes out at −3.39 eV, so neither is given as a value.", "Within 1.5 eV of the Fermi level the density of states, per eV and atom and averaged over about 0.1 eV, is highest (2.17) at the upper end of that range. Within 1.5 eV of the Fermi level it is lowest (0.052) at the lower end of that range."]}, "run_times": {"this_property": ["Our DFT code, r²SCAN+rVV10 single point with density of states (8 atoms, 6×6×6 k-mesh, 11×11×11 k-mesh for the density of states): 23 s on 4 vCPUs (AMD EPYC)."]}}